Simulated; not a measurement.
{"conductor": "Mo (bcc)", "boundary": "Σ3 (112)[1-10] symmetric tilt boundary (the coherent twin)", "disorientation_deg": 60.0, "guest": "S", "series": ["The resistance that guests add to the Σ3 (112)[1-10] symmetric tilt boundary of Mo (bcc)", "The resistance that S adds to conductors' grain boundaries"], "method": "Landauer transmission at zero bias between two semi-infinite perfect crystals, from plane-wave PAW DFT in our DFT code, in r²SCAN, PBEsol and LAK (the meta-GGA of Lebeda, Aschebrock and Kümmel), all on one structure. The junction's potential comes from a slab of 39 atoms, with about 15 Å or more of each crystal, k-points that span 38 Å or more, a Gaussian smearing of 0.1 eV and no search for lower electronic states. Each crystal's potential comes from a bulk run of its own. The plane waves fade out smoothly around 450 eV in r²SCAN, 300 eV in PBEsol and 570 eV in LAK. The conductance per area, G, is averaged over the electrons' energies at 300 K, with the atoms at rest, and is summed over 2,084 inequivalent k-points in r²SCAN, which the program refined. With G₁ and G₂ the perfect crystals' ballistic conductances, the specific resistance is 1/G − (1/G₁ + 1/G₂)/2, a formula that takes the arriving electrons' directions to be randomised. 1 fΩ m² is 10⁻¹⁵ Ω m². Those sizes and methods are of the cell with 8.22 guests per nm². The clean boundary has the same cutoffs, in its own repeat.", "structure_found_by": "The clean boundary is flat, ordered and at 0 K. 3,682 trials on interatomic potentials, ranked by the learned potential PET-MAD, proposed its forms. r²SCAN relaxed the best in a periodic bicrystal, whose boundaries are about 13 Å apart, and this is the lowest that ended soundly, or the simplest that ties with it. It was then set between two perfect crystals at r²SCAN's lattice, which were held at the offset of that bicrystal's grains, and r²SCAN relaxed the 19 Å between them again, in a slab with about 7 Å or more of each. At 1.37 guests per nm², a learned potential proposed the guest's sites, r²SCAN relaxed 5 of them, and the lowest sound one was taken. Each denser cell starts from that site in a smaller repeat, with no new search, so it needn't be the lowest form at its coverage, and whether it would form wasn't calculated. Every cell was relaxed as a bicrystal with guests at one of its two boundaries, whose grains could part and slide, and then between perfect crystals as the clean one was. The guests are an ordered array, and not a random one. The dilute guest had no moment over 0.1 μB, so no cell has spin.", "tests": "On 15 ordered grain boundaries in 11 conductors, 25 Å of each crystal in the slab changed the resistance by at most 0.5%. Relaxing a region about 10 Å thicker around each of those boundaries changed its resistance by at most 2%. As a second code, SIESTA with TBtrans repeated 200 of our smaller ordered boundaries in PBEsol, on the same structures and by the same formula. Of those, 95 had a guest, and 183 were drawn at random. It gave no result on 2 more. Our DFT code's whole resistance differed from SIESTA's by a median 1.3%, and by at most 20%. In seven null tests, in which the guest was the host's own atom in a shaken supercell, the resistance came within 1.5% of the clean boundary's, and our margin for a real change is twice that. Without the refined run, what the guests add in the main method moved by a median 0.2% of the clean boundary's resistance, and by at most 3%, in 51 cells of 19 cases. A null test at copper's coherent twin was then 3.6% off, so without that run the margin is 7% at a boundary that reflects under a tenth.", "lab_check": "We found no usable measurement of what a known amount of an impurity adds to a boundary's resistance. On elemental metals' clean boundaries this method missed its lab check, as in earlier studies, since real polycrystals resisted up to several times as much.", "the_dilute_site": {"about": "In r²SCAN, PBEsol and RPBE, on r²SCAN's structures, scaled to each method's lattice, at a fixed length and at 0 K. A negative energy favours the boundary over the guest's lowest site in the bulk. In 20 tests, twice the area moved such an energy by about 0.04 eV on average (3 to 6% of the mean size), and by 0.2 eV at most. The lab check above isn't of these energies.", "sort": "in place of Mo", "distance_from_the_boundary's_plane_A": 1.51, "segregation_energy_eV": {"r²SCAN": -0.66, "PBEsol": -0.53, "RPBE": -0.54}}, "by_coverage": [{"guests_per_nm2": 1.37, "guests'_spacing_along_their_rows_and_between_those_A": [8.9, 8.2], "doubts": ["Some of these results are doubtful; see the notes after them."], "results": {"r²SCAN": {"specific_resistance_fOhm_m2": 0.777, "conductance_per_fOhm_m2": 0.6209, "perfect_crystal's_ballistic_conductance_per_fOhm_m2": 1.2, "percent_of_channels_reflected": 48.2, "program's_estimate_of_the_k_sum's_error_in_the_conductance_percent": 0.8}, "PBEsol": {"specific_resistance_fOhm_m2": 0.748, "conductance_per_fOhm_m2": 0.6433, "perfect_crystal's_ballistic_conductance_per_fOhm_m2": 1.24, "percent_of_channels_reflected": 48.1, "program's_estimate_of_the_k_sum's_error_in_the_conductance_percent": 0.8}, "LAK": {"specific_resistance_fOhm_m2": 0.815, "conductance_per_fOhm_m2": 0.5945, "perfect_crystal's_ballistic_conductance_per_fOhm_m2": 1.15, "percent_of_channels_reflected": 48.4, "program's_estimate_of_the_k_sum's_error_in_the_conductance_percent": 0.8}}, "clean_boundary's_specific_resistance_fOhm_m2": {"r²SCAN": 0.66, "PBEsol": 0.648, "LAK": 0.676}, "added_resistance_fOhm_m2": {"r²SCAN": 0.117, "PBEsol": 0.1, "LAK": 0.138}, "added_as_percent_of_the_clean": {"r²SCAN": 18, "PBEsol": 15, "LAK": 20}, "agreement": "All 3 methods with a value have it raise the resistance, by 15% to 20%.", "in_r²SCAN": {"guest's_neighbours_within_1.25_times_its_shortest_bonds_A": {"Mo": [2.53, 2.56, 2.57, 2.57, 2.71, 2.86, 2.86, 2.88, 2.95]}, "widening_over_the_clean_boundary_A": -0.05, "grains'_slide_from_the_start_A": 0.07, "largest_change_in_a_distance_under_3.5_A_from_the_start_A": 0.03, "guest's_Bader_charge_e": -1.09}, "notes_on_the_results": {"doubts": ["In r²SCAN and PBEsol and LAK this cell or the clean one lacks the second, refined self-consistent run, so their difference is less sure.", "In the transmission's longer slab r²SCAN leaves a force of 0.12 eV/Å on a relaxed atom."]}}, {"guests_per_nm2": 2.74, "guests'_spacing_along_their_rows_and_between_those_A": [5.2, 7.0], "doubts": ["Some of these results are doubtful; see the notes after them."], "results": {"r²SCAN": {"specific_resistance_fOhm_m2": 0.905, "conductance_per_fOhm_m2": 0.575, "perfect_crystal's_ballistic_conductance_per_fOhm_m2": 1.2, "percent_of_channels_reflected": 52.0, "program's_estimate_of_the_k_sum's_error_in_the_conductance_percent": 0.8}, "PBEsol": {"specific_resistance_fOhm_m2": 0.864, "conductance_per_fOhm_m2": 0.5984, "perfect_crystal's_ballistic_conductance_per_fOhm_m2": 1.24, "percent_of_channels_reflected": 51.7, "program's_estimate_of_the_k_sum's_error_in_the_conductance_percent": 0.8}, "LAK": {"specific_resistance_fOhm_m2": 0.959, "conductance_per_fOhm_m2": 0.5477, "perfect_crystal's_ballistic_conductance_per_fOhm_m2": 1.15, "percent_of_channels_reflected": 52.5, "program's_estimate_of_the_k_sum's_error_in_the_conductance_percent": 0.8}}, "clean_boundary's_specific_resistance_fOhm_m2": {"r²SCAN": 0.66, "PBEsol": 0.648, "LAK": 0.676}, "added_resistance_fOhm_m2": {"r²SCAN": 0.245, "PBEsol": 0.216, "LAK": 0.282}, "added_as_percent_of_the_clean": {"r²SCAN": 37, "PBEsol": 33, "LAK": 42}, "agreement": "All 3 methods with a value have it raise the resistance, by 33% to 42%.", "in_r²SCAN": {"guest's_neighbours_within_1.25_times_its_shortest_bonds_A": {"Mo": [2.47, 2.52, 2.59, 2.62, 2.69, 2.73, 2.74, 2.85, 3.04]}, "widening_over_the_clean_boundary_A": -0.09, "grains'_slide_from_the_start_A": 0.22, "largest_change_in_a_distance_under_3.5_A_from_the_start_A": 0.25, "guest's_Bader_charge_e": -1.1}, "notes_on_the_results": {"doubts": ["In r²SCAN and PBEsol and LAK this cell or the clean one lacks the second, refined self-consistent run, so their difference is less sure.", "In the transmission's longer slab r²SCAN leaves a force of 0.12 eV/Å on a relaxed atom."]}}, {"guests_per_nm2": 8.22, "guests'_spacing_along_their_rows_and_between_those_A": [2.7, 4.5], "doubts": ["Some of these results are doubtful; see the notes after them."], "results": {"r²SCAN": {"specific_resistance_fOhm_m2": 1.22, "conductance_per_fOhm_m2": 0.4858, "perfect_crystal's_ballistic_conductance_per_fOhm_m2": 1.2, "percent_of_channels_reflected": 59.5, "program's_estimate_of_the_k_sum's_error_in_the_conductance_percent": 0.7}, "PBEsol": {"specific_resistance_fOhm_m2": 1.19, "conductance_per_fOhm_m2": 0.4999, "perfect_crystal's_ballistic_conductance_per_fOhm_m2": 1.24, "percent_of_channels_reflected": 59.7, "program's_estimate_of_the_k_sum's_error_in_the_conductance_percent": 0.7}, "LAK": {"specific_resistance_fOhm_m2": 1.27, "conductance_per_fOhm_m2": 0.4672, "perfect_crystal's_ballistic_conductance_per_fOhm_m2": 1.15, "percent_of_channels_reflected": 59.5, "program's_estimate_of_the_k_sum's_error_in_the_conductance_percent": 0.7}}, "clean_boundary's_specific_resistance_fOhm_m2": {"r²SCAN": 0.66, "PBEsol": 0.648, "LAK": 0.676}, "added_resistance_fOhm_m2": {"r²SCAN": 0.564, "PBEsol": 0.546, "LAK": 0.597}, "added_as_percent_of_the_clean": {"r²SCAN": 85, "PBEsol": 84, "LAK": 88}, "agreement": "All 3 methods with a value have it raise the resistance, by 84% to 88%.", "in_r²SCAN": {"guest's_neighbours_within_1.25_times_its_shortest_bonds_A": {"Mo": [2.43, 2.43, 2.52, 2.52, 2.63, 2.76, 2.76], "S": [2.73, 2.73]}, "widening_over_the_clean_boundary_A": -0.4, "grains'_slide_from_the_start_A": 0.8, "largest_change_in_a_distance_under_3.5_A_from_the_start_A": 0.45, "guest's_Bader_charge_e": -0.95}, "notes_on_the_results": {"doubts": ["From its start at the searched site the grains slid by 0.8 Å, and neighbours' distances changed by up to 0.5 Å. So the boundary has changed its form, and the added resistance includes that.", "In r²SCAN and PBEsol and LAK this cell or the clean one lacks the second, refined self-consistent run, so their difference is less sure.", "In the transmission's longer slab r²SCAN leaves a force of 0.12 eV/Å on a relaxed atom."]}}], "the_boundary": {"about": "In r²SCAN, for the clean boundary in the periodic bicrystal. A bond joins atoms within 3.8 Å. An atom is disturbed if its neighbours lie, as a root mean square, over a tenth of the shortest bond from their places in either grain.", "lattice_constants_A": [3.151, 3.151, 3.151], "energy_J_m2": 0.627, "excess_volume_A3_per_A2": 0.07, "repeat's_area_A2": 12.2, "the_boundary's_plane_is": "a mirror", "disturbed_atoms_per_nm2": 24.7, "net_bonds_missing_per_nm2": 8.2, "shortest_distances_A": {"bicrystal": {"Mo–Mo": 2.69}, "bulk": {"Mo–Mo": 2.73}}}, "structure_at_8.22_guests_per_nm2": {"guest's_place_among_the_atoms_between_counted_from_0": 6, "repeat_in_the_plane_A": [[4.4559, 0.0, 0.0], [0.0, 2.7287, 0.0]], "lower_crystal": {"fills_the_heights_below_A": 3.263, "vectors_A": [[0.0, 2.7287, 0.0], [-4.4559, 0.0, 0.0], [2.2279, -0.9096, 1.2863]], "atoms_A": [["Mo", -0.004, 1.348, 6.478]]}, "atoms_between_A": [["Mo", -0.004, 0.447, 3.911], ["Mo", 2.224, 2.263, 5.188], ["Mo", -0.004, 1.333, 6.481], ["Mo", 2.224, 0.437, 7.73], ["Mo", -0.004, 2.34, 9.106], ["Mo", 2.224, 1.144, 10.267], ["S", -0.004, 0.978, 11.223], ["Mo", 2.223, 0.305, 12.71], ["Mo", -0.005, 1.204, 13.847], ["Mo", 2.223, 2.161, 15.209], ["Mo", -0.005, 0.312, 16.435], ["Mo", 2.223, 1.249, 17.746], ["Mo", -0.005, 2.134, 19.026], ["Mo", 2.223, 0.325, 20.325], ["Mo", -0.005, 1.242, 21.598]], "upper_crystal": {"fills_the_heights_above_A": 22.244, "vectors_A": [[0.0, -2.7287, 0.0], [4.4559, 0.0, 0.0], [-2.2279, 0.9096, 1.2863]], "atoms_A": [["Mo", -0.005, 2.148, 19.028]]}}, "run_times": ["r²SCAN relaxation between two leads, in our DFT code, 2 runs (25 atoms): 26 to 73 s each on 16 vCPUs (AMD EPYC).", "r²SCAN relaxation of a bicrystal and its third vector, in our DFT code (120 atoms): 423 s on 32 vCPUs (Intel Xeon).", "r²SCAN relaxation of a bicrystal and its third vector, in our DFT code (120 atoms): 13 s on one H200.", "r²SCAN relaxation between two leads, in our DFT code, 2 runs (75 to 150 atoms): 104 to 934 s each on 32 vCPUs (AMD EPYC, Intel Xeon).", "r²SCAN transmission in our DFT code (234 atoms): 330 s on one H100.", "PBEsol transmission in our DFT code (234 atoms): 293 s on one H100.", "LAK transmission in our DFT code (234 atoms): 503 s on one H100.", "r²SCAN transmission in our DFT code, 2 runs (39 atoms): 215 to 520 s each on 16 vCPUs (AMD EPYC).", "PBEsol transmission in our DFT code, 2 runs (39 atoms): 311 to 341 s each on 16 vCPUs (AMD EPYC).", "LAK transmission in our DFT code, 2 runs (39 atoms): 343 to 974 s each on 16 vCPUs (AMD EPYC).", "r²SCAN relaxation of a bicrystal and its third vector, in our DFT code, 4 runs (20 to 60 atoms): 15 to 209 s each on 16 vCPUs (AMD EPYC).", "r²SCAN transmission in our DFT code (117 atoms): 1,143 s on 32 vCPUs (AMD EPYC).", "PBEsol transmission in our DFT code (117 atoms): 2,536 s on 32 vCPUs (Intel Xeon).", "LAK transmission in our DFT code (117 atoms): 2,191 s on 32 vCPUs (Intel Xeon)."]}